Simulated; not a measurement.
{"formula": "SbAsTe3", "space_group": "Pnma", "property": "orbital make-up of the electronic states", "method": {"name": "r²SCAN+rVV10, with Löwdin's projections of the states", "program": "our DFT code", "known_error": "In our tests on 61 crystals, our DFT code and VASP agreed within 0.05 eV on a centre and 1 point on a share nine times in ten, but another choice of orbitals often changes a share by 10 to 60% of itself, and typically moves a centre by 0.1 eV, or by 0.3 for an early metal's d and 0.7 for a metal's p."}, "notes": ["Our DFT code projects the states on free atoms' orbitals, made orthogonal by Löwdin's method, and our own script averages over energy, so counts and shares are approximate.", "A shell's centre is the mean energy of the middle 80% of its filled states, over all its element's atoms, and its marks are the means around their 10% and 90% points. Its count includes its share of the bonds, so a formally empty shell has one too.", "Energies are from the valence-band top, and states are counted down to −17 eV. A shell may have gaps between its marks, so its centre is a mean and needn't be a level. Weight in a distant band can pull a mark far out, and the centre too.", "The shares of the highest filled and the lowest empty state are means over any states that are degenerate with them. Those within 0.3 eV can differ, since a flatter band nearby can outweigh that state.", "The rest of the states lies in shells that aren't named, such as most elements' outer s, or in no orbital, as between the atoms.", "These states are calculated without spin–orbit coupling, which would split Sb 5p and Te 5p.", "The remaining notes are on the crystal's structure and ground state.", "Without spin–orbit coupling, a narrow gap in r²SCAN+rVV10 of a compound of Sb, Te, Hg or Tl can be too wide as well as too narrow.", "With spin–orbit coupling a gap in r²SCAN+rVV10 is usually too narrow, so it needn't be nearer the real one than the gap without."], "caution": "The crystal's structure or ground state is in some doubt; see the notes after the results.", "structure": {"cell": {"a": 10.208, "b": 4.133, "c": 15}, "sites": [["Sb", "4c", 0.0382, 0.25, 0.1331], ["As", "4c", 0.1446, 0.25, 0.5488], ["Te", "4c", 0.0082, 0.25, 0.3818], ["Te", "4c", 0.1729, 0.25, 0.9683], ["Te", "4c", 0.2939, 0.25, 0.7107]], "relaxed_in": "r²SCAN+rVV10", "starting_structure": "a calculated one from the Alexandria database"}, "values": {"filled_shells": {"Sb 5s": {"electrons_per_atom": 1.9, "centre_eV": -9.02, "lower_mark_eV": -12.4, "upper_mark_eV": -3.0}, "Sb 5p": {"electrons_per_atom": 2.8, "centre_eV": -3.59, "lower_mark_eV": -9.0, "upper_mark_eV": -1.7}, "As 4s": {"electrons_per_atom": 1.9, "centre_eV": -10.5, "lower_mark_eV": -13.6, "upper_mark_eV": -2.5}, "As 4p": {"electrons_per_atom": 3.0, "centre_eV": -4.11, "lower_mark_eV": -9.4, "upper_mark_eV": -1.9}, "Te 5s": {"electrons_per_atom": 1.9, "centre_eV": -11.01, "lower_mark_eV": -13.0, "upper_mark_eV": -6.8}, "Te 5p": {"electrons_per_atom": 4.2, "centre_eV": -2.59, "lower_mark_eV": -6.1, "upper_mark_eV": -0.6}}, "shares_within_0.3_eV_of_the_valence_band_top_percent": {"Te 5p": 81, "As 4s": 8, "As 4p": 3, "Sb 5s": 2, "Sb 5p": 2, "Te 5s": 1, "the rest": 2}, "shares_within_0.3_eV_of_the_conduction_band_bottom_percent": {"Te 5p": 33, "As 4p": 29, "Sb 5p": 23, "Te 5s": 8, "Sb 5s": 1, "As 4s": 1, "the rest": 5}, "shares_of_the_highest_filled_state_percent": {"Te 5p": 81, "As 4s": 11, "As 4p": 4, "Sb 5p": 1, "Te 5s": 1, "the rest": 2}, "shares_of_the_lowest_empty_state_percent": {"As 4p": 33, "Te 5p": 32, "Sb 5p": 17, "Te 5s": 10, "Sb 5s": 2, "As 4s": 1, "the rest": 6}}, "ground_state": {"method": "r²SCAN+rVV10", "program": "our DFT code", "energy_above_hull_meV_per_atom": 11, "magnetic_order": "none"}, "notes_on_the_results": {"notes": ["The remaining notes are on the crystal's structure and ground state.", "The ground state's band edges weren't searched for again with spin–orbit coupling, so its gap with that may be too wide."]}, "run_times": {"this_property": ["Our DFT code, r²SCAN+rVV10 single point with density of states (20 atoms, 63 k-points, 336-point k-mesh for the density of states): 87 s on 16 vCPUs (AMD EPYC)."]}}